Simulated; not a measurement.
{"formula": "InNbB2O6", "space_group": "Pmn2_1", "property": "band gap", "method": {"name": "HSE06, without phonons or spin–orbit coupling, but for the values that name the coupling", "program": "dft", "known_error": "In our tests on 25 oxides of early transition metals to which it gave 2 to 4 eV, HSE06 missed the measured gap, mostly an edge of absorption, by 0.4 eV on average, and was usually too wide."}, "notes": ["Coordinates of k are in the reciprocal axes of the conventional cell."], "structure": {"cell": {"a": 7.544, "b": 3.966, "c": 9.432}, "sites": [["In", "2a", 0, 0.1335, 0], ["Nb", "2a", 0, 0.6795, 0.3902], ["B", "4b", 0.1652, 0.471, 0.6785], ["O", "2a", 0, 0.1303, 0.3936], ["O", "2a", 0, 0.4117, 0.7413], ["O", "4b", 0.1799, 0.6187, 0.5497], ["O", "4b", 0.1912, 0.6289, 0.2532]], "relaxed_in": "r²SCAN", "starting_structure": "a calculated one from the Open Quantum Materials Database"}, "values": {"band_gap_eV": 3.26, "gap_type": "direct", "valence_top_at": "zone-boundary point k = (0, 0.5, 0)", "conduction_bottom_at": "zone-boundary point k = (0, 0.5, 0)", "least_direct_gap_eV": 3.26, "band_gap_with_spin_orbit_eV": 3.25}, "ground_state": {"method": "r²SCAN", "program": "dft", "energy_above_hull_meV_per_atom": 55, "band_gap_eV": 2.66, "magnetic_order": "none"}, "notes_on_the_results": {"notes": ["The gap with spin–orbit coupling is HSE06's, less the 0.01 eV that the coupling takes from the gap in r²SCAN on this structure."]}, "run_times": {"this_property": ["HSE06 single point with band energies (20 atoms, 54 k-points, bands at 6 k-points): 38 s on 16 vCPUs (AMD EPYC).", "r²SCAN+SOC single point with band energies (20 atoms, 36 k-points, with a search for the band edges over many further k-points): 59 s on 16 vCPUs (AMD EPYC).", "Together these used 26 vCPU-minutes.", "Of these, the runs added for a study of the band edges with spin–orbit coupling (methods run: r²SCAN+SOC) used 16 vCPU-minutes.", "A calculation may also rest on runs that weren't added for it."]}}